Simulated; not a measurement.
{"formula": "HfZrTa2Si2", "space_group": "I4mm", "property": "plasma frequency and Fermi velocity", "method": {"name": "r²SCAN", "program": "The DFT code and BoltzTraP2 26.3.1", "known_error": "In our tests on 28 metals, its plasma frequencies missed the measured ones by 13% in the median and were mostly too high, most of all in the magnets Fe and FeSn, at 1.7 and 2.6 times the measured."}, "notes": ["BoltzTraP2 interpolated the bands from 180 irreducible k-points. The sums over the Fermi surface are at 300 K, without spin–orbit coupling. The plasma frequency is Drude's, unscreened. All electrons are taken to have one mean free path λ, which isn't calculated. Correlations that make electrons heavier are left out."], "values": {"plasma_frequency_eV": 4.27, "rms_fermi_velocity_1e5_m_per_s": 5.62, "resistivity_times_mean_free_path_1e-16_ohm_m2": 16.5, "lowest_plasma_frequency_eV": 3.54, "highest_plasma_frequency_eV": 4.6, "resistivity_times_mean_free_path_along_best_axis_1e-16_ohm_m2": 14.9, "resistivity_times_mean_free_path_along_worst_axis_1e-16_ohm_m2": 20.9}, "structure": {"cell": {"a": 3.832, "c": 14.652}, "sites": [["Hf", "2a", 0, 0, 0], ["Zr", "2a", 0, 0, 0.3551], ["Ta", "4b", 0, 0.5, 0.1768], ["Si", "2a", 0, 0, 0.5442], ["Si", "2a", 0, 0, 0.8102]], "relaxed_in": "r²SCAN", "starting_structure": "a calculated one from the Open Quantum Materials Database"}, "ground_state": {"method": "r²SCAN", "program": "dft", "energy_above_hull_meV_per_atom": 30, "magnetic_order": "none"}, "notes_on_the_results": {"notes": ["The plasma frequency is 4.60 eV in the ab plane and 3.54 along c, with a root mean square of 4.27. On their own k-mesh, these sums have 0.40 states per eV and atom at the Fermi level.", "The resistivity times λ is 14.9 × 10⁻¹⁶ Ω m² in the ab plane and 20.9 along c, with a harmonic mean of 16.5."]}, "run_times": {"this_property": ["r²SCAN single point with band energies, 3 runs (6 atoms, 400 k-points): from 15 s (bands at 87 k-points) to 33 s (bands at 320 k-points) on 4 vCPUs (AMD EPYC), summing to 69 s.", "BoltzTraP2, band interpolation and Boltzmann transport, 2 runs (6 atoms, 4 bands): 6 s (180 irreducible k-points) and 7 s (87 irreducible k-points) on 4 vCPUs (AMD EPYC).", "Together these used 5.5 vCPU-minutes."]}}